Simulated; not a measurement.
{"formula": "CaAgF4", "space_group": "I4/mcm", "property": "band gap", "method": {"name": "HSE06, without phonons or spin–orbit coupling", "program": "dft", "known_error": "We have no test on such magnets, and in our tests on 44 magnetic insulators of 3d metals HSE06 missed the measured gap by 0.7 eV on average."}, "notes": ["Whether the gap is direct is judged in the zone of the magnetic cell, which is twice as large as the crystal's primitive cell and folds its bands.", "The remaining notes are on the crystal's structure and ground state.", "r²SCAN can choose the wrong magnetic order, or give one to a crystal that really has none."], "structure": {"cell": {"a": 5.49, "c": 10.884}, "sites": [["Ag", "4d", 0, 0.5, 0], ["Ca", "4a", 0, 0, 0.25], ["F", "16l", 0.1954, 0.6954, 0.1334]], "relaxed_in": "r²SCAN", "starting_structure": "a calculated one, made by putting other elements into a structure from the Materials Project or the Crystallography Open Database and relaxing it with the learned potential PET-OMat"}, "values": {"band_gap_eV": 3.2, "gap_type": "indirect, but nearly direct", "least_direct_gap_eV": 3.22, "sizes_of_the_largest_moments_within_atomic_spheres_μB": {"Ag": 0.63}}, "ground_state": {"method": "r²SCAN", "program": "dft", "energy_above_hull_meV_per_atom": 0, "band_gap_eV": 1.41, "magnetic_order": "antiferromagnetic"}, "run_times": {"this_property": ["HSE06 single point with band energies (24 atoms, 32 k-points, bands at 1 k-point, spin-polarised): 2.0 min on 16 vCPUs (Intel Xeon)."]}}